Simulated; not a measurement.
{"formula": "Mg2GaNbN4", "space_group": "Pmn2_1", "property": "electric field gradients and quadrupole couplings", "method": {"name": "r²SCAN", "program": "dft", "known_error": "In our tests on 74 crystals, 83 quadrupole couplings of various elements lay typically 10% from the measured ones, and within 25% four times in five, though small ones can be far off."}, "notes": ["The gradients are for atoms at rest. Vzz is the tensor's principal value of largest size. A coupling is the size of eQVzz/h, for the isotope's tabulated quadrupole moment Q (Stone, IAEA, INDC(NDS)-0833, 2021). A site's number counts its element's sites in the structure's order.", "The remaining notes are on the crystal's structure and ground state.", "The gap in r²SCAN is typically 20 to 30% too narrow, by our tests."], "caution": "Some of these results are doubtful; see the notes after them.", "structure": {"cell": {"a": 6.632, "b": 5.84, "c": 5.222}, "sites": [["Mg", "4b", 0.2498, 0.1668, 0], ["Ga", "2a", 0, 0.333, 0.4939], ["Nb", "2a", 0, 0.6601, 0.9944], ["N", "2a", 0, 0.3489, 0.1196], ["N", "2a", 0, 0.6484, 0.6242], ["N", "4b", 0.249, 0.8201, 0.0956]], "relaxed_in": "r²SCAN", "starting_structure": "a calculated one from the Alexandria database"}, "values": {"sites": {"Mg": {"Vzz_1e21_V_per_m2": -0.82, "asymmetry": 0.52, "isotope": "25Mg", "quadrupole_coupling_size_MHz": 3.93, "highest_NQR_line_MHz": 1.13}, "Ga": {"Vzz_1e21_V_per_m2": -1.77, "asymmetry": 0.48, "Vzz_axis": "along a", "isotope": "69Ga", "quadrupole_coupling_size_MHz": 7.33, "highest_NQR_line_MHz": 3.8}, "Nb": {"Vzz_1e21_V_per_m2": 6.29, "asymmetry": 0.86, "isotope": "93Nb", "quadrupole_coupling_size_MHz": 48.6, "highest_NQR_line_MHz": 7.6}, "N1": {"Vzz_1e21_V_per_m2": 2.66, "asymmetry": 0.02, "isotope": "14N", "quadrupole_coupling_size_MHz": 1.32, "highest_NQR_line_MHz": 0.994}, "N2": {"Vzz_1e21_V_per_m2": 2.81, "asymmetry": 0.12, "isotope": "14N", "quadrupole_coupling_size_MHz": 1.39, "highest_NQR_line_MHz": 1.08}, "N3": {"Vzz_1e21_V_per_m2": 2.88, "asymmetry": 0.23, "isotope": "14N", "quadrupole_coupling_size_MHz": 1.42, "highest_NQR_line_MHz": 1.15}}}, "ground_state": {"method": "r²SCAN", "program": "dft", "energy_above_hull_meV_per_atom": 60, "magnetic_order": "none"}, "notes_on_the_results": {"notes": ["By Löwdin's projections, Ga's p orbital along the axis of Vzz holds 0.54 electrons, and the two across it 0.54 each on average. These counts move charge from anions to cations, so they compare only between sites with like neighbours, and to about 0.03 electron. In our tests an imbalance of under 0.2 electron followed the gradient poorly.", "Where the asymmetry is near 1, Vzz's sign and axis say little."]}, "run_times": {"this_property": ["r²SCAN single point with electric field gradients (16 atoms, 200 k-points): 17 s on 4 vCPUs (AMD EPYC).", "r²SCAN single point (16 atoms, 200 k-points): 28 s on 4 vCPUs (AMD EPYC).", "Together these used 3.0 vCPU-minutes."]}}